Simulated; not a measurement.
{"formula": "AlPoBr", "space_group": "P2_1/c", "property": "relaxed structure and formation energy", "method": {"name": "r²SCAN+rVV10", "program": "our DFT code", "known_error": "On layered crystals in our tests, it missed measured formation enthalpies by 0.08 eV per atom and volumes by 1.9% on average."}, "notes": ["A learned potential took the relaxation's first steps, and DFT finished it. No distortion of lower symmetry was looked for, except any that an order of spins or orbitals brings, so the crystal may be unstable against one.", "The values with spin–orbit coupling rest on a further run, with no atom moved. All the others leave it out. In our tests on six compounds, our DFT code and VASP differed by 0.01 eV per atom on average in the coupling's effect on the formation energy.", "The hull is built from a list of measured and predicted phases of these elements, in the same method. Most of those were relaxed by a learned potential and then loosely by DFT, which in a few left the potential's cell as it was.", "Without spin–orbit coupling, which lowers free atoms of Tl, Pb, Bi and Po, the cohesive energy is too high.", "The density takes Po's mass number as 209.", "Rough estimates, from structures that learned potentials relaxed, put some other structures of this formula higher, and DFT didn't calculate them.", "Nearly all the compounds of Po from which the hull is built are copies of like elements' compounds, so a missing competing phase is likelier than usual.", "Polonium has no stable isotope, so this crystal is radioactive.", "Without spin–orbit coupling, the gap in r²SCAN+rVV10 of a compound of Pb, Bi or Po can be far wider than the real one, as it is in PbTe and Bi₂Te₃.", "With spin–orbit coupling a gap in r²SCAN+rVV10 is usually too narrow, so it needn't be nearer the real one than the gap without."], "structure": {"cell": {"a": 7.622, "b": 7.354, "c": 8.114, "beta": 117.25}, "sites": [["Al", "4e", 0.0502, 0.1973, 0.4092], ["Po", "4e", 0.1928, 0.6492, 0.9258], ["Br", "4e", 0.328, 0.1337, 0.0868]], "relaxed_in": "r²SCAN+rVV10", "before_relaxation": {"source": "a guess, made by putting other elements into another crystal's structure, with its cell estimated from like compounds, by learned potentials and a fit to DFT's volumes", "space_group": "P2_1/c", "cell": {"a": 7.998, "b": 7.409, "c": 8.184, "beta": 118.04}, "sites": [["Al", "4e", 0.0556, 0.1945, 0.4096], ["Po", "4e", 0.1739, 0.6559, 0.9255], ["Br", "4e", 0.3288, 0.1502, 0.0902]]}}, "values": {"formation_energy_eV_per_atom": -0.716, "energy_above_hull_meV_per_atom": 0, "cohesive_energy_eV_per_atom": 3.27, "band_gap_eV": 2.74, "gap_is_direct": true, "least_direct_gap_eV": 2.74, "density_g_per_cm3": 5.19, "volume_Å3_per_atom": 33.69, "magnetic_order": "none", "formation_energy_with_spin_orbit_eV_per_atom": -0.646, "band_gap_with_spin_orbit_eV": 2.17, "least_direct_gap_with_spin_orbit_eV": 2.21, "dimensions_of_bonding": 2, "is_polar": false, "nearest_neighbours_Å": {"Al–Br": 2.3, "Al–Po": 2.74}, "neighbours": {"Al": "1 Br at 2.30 Å and 3 Po (1 at 2.74, 1 at 2.75 and 1 at 2.76 Å)", "Po": "3 Al (1 at 2.74, 1 at 2.75 and 1 at 2.76 Å)", "Br": "1 Al at 2.30 Å"}, "shortest_distances_of_other_pairs_Å": {"Al–Al": 3.49}, "lowest_mixture_of_other_formulas": [{"formula": "Al2Po3", "space_group": "P2_1/c", "share_of_atoms": 0.556, "formation_energy_eV_per_atom": -0.274, "structure_is_by_analogy": true}, {"formula": "AlBr3", "space_group": "C2/m", "share_of_atoms": 0.444, "formation_energy_eV_per_atom": -1.246, "structure_is_by_analogy": true}], "energy_above_that_mixture_meV_per_atom": -11}, "notes_on_the_results": {"notes": ["The strongest bonds, judged by their lengths, form layers, and the shortest contact between those is Po–Br at 3.97 Å.", "The formation energy is relative to fcc Al, simple cubic Po and solid Br₂.", "The AlBr₃ in the mixture lies 26 meV per atom below a measured form, which is in space group P2_1/c (COD 1557154).", "The relaxed crystal is itself among the listed phases, one built by analogy with a form of InTeBr.", "No moments survive from a start with parallel spins.", "The band gap is direct, at Γ."]}, "run_times": {"relaxation_and_ground_state": ["The learned potential PET-MAD, first guess at the structure, which DFT may not use (12 atoms): 15 s on 4 vCPUs (AMD EPYC).", "Our DFT code, r²SCAN+rVV10 single point, 2 runs (12 atoms): 21 s (16 k-points) and 78 s (3×3×3 k-mesh, spin-polarised) on 4 vCPUs (Intel Xeon).", "Our DFT code, r²SCAN+rVV10 relaxation, 2 runs (12 atoms): 20 s (5×5×5 k-mesh, 2 steps) and 3.5 min (3×3×3 k-mesh, 21 steps) on 16 vCPUs.", "Our DFT code, r²SCAN+rVV10 single point with band energies (12 atoms, 3×3×3 k-mesh, bands at 73 k-points): 14 s on 16 vCPUs (AMD EPYC).", "Our DFT code, r²SCAN+rVV10 single point with band energies (12 atoms, 3×3×3 k-mesh, bands at 20 k-points): 41 s on 4 vCPUs (Intel Xeon).", "Our DFT code, r²SCAN+rVV10+SOC single point with band energies, 2 runs (12 atoms, 16 k-points): 43 s (bands at 15 k-points) and 5.9 min (with a search for the band edges over many further k-points) on 16 vCPUs (AMD EPYC).", "Together these used 3.0 vCPU-hours."]}}